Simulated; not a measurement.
{"material": "FeB₄ on 4H-SiC(000-1)", "family": "contacts to silicon carbide", "design": {"semiconductor": "4H-SiC", "face": "(000-1)", "contact": "FeB4"}, "name": "FeB₄ on 4H-SiC(000-1)", "semiconductor": "4H-SiC", "semiconductor_face": "(000-1)", "contact": "FeB4", "contact_structure": "relaxed from COD 1512396", "contact_space_group": "Pnnm", "spin": "none, so any magnetic order is left out", "terminating_element": null, "segregated_element": null, "method": "Periodic cells of alternating semiconductor and contact, each with two interfaces and its own orientation of the contact, which takes the strain. The learned potential PET-MAD chose each cell's endings and arrangement. Our DFT code then relaxed all but the semiconductor's middle in r²SCAN (PAW, 480 eV). A barrier joins r²SCAN's Fermi level to the bulk's HSE06 band edges through the electrostatic potential in that middle, with spin–orbit coupling in the valence edge. It is the named face's, and the interface energy is the mean of that face's and the opposite one's. The interface energy is against the bulk semiconductor and the strained contact, whose strain energy is the learned potential's, at the chemical potentials given, which are in the middle of any range that is left free, and against the pure element for any added atoms. That with no reservoir has each cell at the potentials that favour it least, of those that the two crystals allow. A relaxation has settled once its forces are under 0.12 eV/Å and the next step promises under 0.03 eV, or once they are under 0.35 eV/Å and two steps have gained under 0.03 eV.", "check_against_measurements": {"summary": "This method failed its comparison with measurements on such contacts. Against 8 published barriers of cleanly laid or reacted contacts on bare 6H-SiC, it was 0.39 eV off (root mean square), and 0.18 eV too high on average. Seven more, on oxygen-covered 3C-SiC, were 0.71 eV too low. Over all 15, the difference between two contacts was 0.51 eV off, which is worse than the 0.41 eV of predicting none, and had the right sign in only 12 of 23 pairs that differ by 0.2 eV or more. Most compounds, and interface energies, are unchecked. The calculated gaps are 0.11 to 0.14 eV under the measured ones in Hara's thesis (Kyoto University). So these values are this method's, and aren't known to be a real contact's.", "properties": {}}, "notes": ["with one cell, the barrier is that of the arrangement found, and another search could give a different one", "on this polar face the barrier is rough, as the potential's slope in the semiconductor's middle is followed in a straight line to the face", "every interface is clean and at 0 K; the search lets the outer 3 to 4 Å of each crystal mix, which for a reactive metal can take up most or all of the contact, as that may be only 11 Å thick", "the search is short and can miss the lowest arrangement, and the barriers have no image lowering or band bending", "the k-mesh is shifted to leave out the zone's centre, so states at a band's very edge aren't sampled; a negative barrier means that the Fermi level lies in the band, and its size is rough", "VASP supplied the band edges' small steps from the k-mesh to the true extrema, and the spin–orbit shift", "the search could add or remove outer atoms, so the element that meets the contact needn't be the one that usually ends this face"], "electron_barrier_eV": 1.01, "hole_barrier_eV": 2.12, "hse06_band_gap_eV": 3.14, "interface_energy_J_per_m2": 1.26, "interface_energy_with_no_reservoir_J_per_m2": 1.83, "values_are": "means over the cells", "cells_without_a_result": 0, "barrier_standard_error_eV": 0.27, "barrier_standard_error_is": "from the 0.27 eV by which such a contact's cells usually scatter", "chemical_potentials_against_the_elements_eV": {"Si": -0.36, "C": -0.36, "Fe": -0.23, "B": -0.06}, "cells": [{"contact_face": "(100)", "contact_strains_percent": [2.6, 1.5], "area_angstrom2": 32.8, "formula": "C36B48Fe16Si40", "electron_barrier_eV": 1.01, "hole_barrier_eV": 2.12, "interface_energy_J_per_m2": 1.26, "rough_electron_barrier_at_the_opposite_face_eV": 1.24, "k_mesh": [6, 6, 1], "largest_force_eV_per_angstrom": 0.036, "relaxation_settled": true, "thickest_mixed_layer_angstrom": 0.0, "contact_atoms": 64, "contact_atoms_over_3.6_angstrom_from_the_semiconductors": 42, "structure_from_the_learned_potential": {"lattice_angstrom": [[6.152, 0.0, 0.0], [3.076, 5.327, 0.0], [0.0, 1.584, 38.922]], "species": ["B", "B", "Fe", "Fe", "B", "B", "B", "B", "B", "B", "B", "B", "Fe", "Fe", "Si", "Si", "Si", "Si", "C", "C", "C", "C", "Si", "Si", "Si", "Si", "C", "C", "C", "C", "Si", "Si", "Si", "Si", "C", "C", "C", "C", "Si", "Si", "Si", "Si", "C", "C", "C", "C", "Si", "Si", "Si", "Si", "C", "C", "C", "C", "Si", "Si", "Si", "Si", "C", "C", "C", "C", "Si", "Si", "Si", "Si", "C", "C", "C", "C", "Si", "Si", "Si", "Si", "C", "C", "C", "C", "Si", "Si", "Si", "Si", "C", "C", "C", "C", "Si", "Si", "Si", "Si", "Fe", "Fe", "Fe", "Fe", "B", "B", "B", "B", "B", "B", "B", "B", "Fe", "Fe", "B", "B", "B", "B", "B", "B", "B", "B", "Fe", "Fe", "B", "B", "B", "B", "B", "B", "B", "B", "Fe", "Fe", "B", "B", "B", "B", "B", "B", "B", "B", "Fe", "Fe", "B", "B", "B", "B", "B", "B"], "cartesian_positions_angstrom": [[6.152, 0.18, -14.723], [3.076, 0.18, -14.723], [6.152, 3.576, -13.959], [3.076, 3.576, -13.959], [6.153, 1.594, -13.178], [3.077, 1.594, -13.178], [6.153, 5.222, -12.755], [3.077, 5.222, -12.755], [7.692, 4.268, -12.639], [4.616, 4.268, -12.639], [1.539, 2.593, -12.608], [4.615, 2.593, -12.608], [4.614, 0.802, -11.847], [1.538, 0.802, -11.847], [4.614, 2.721, -10.455], [7.689, 2.721, -10.455], [3.077, 5.31, -10.298], [6.153, 5.31, -10.298], [3.076, 3.54, -9.788], [6.152, 3.54, -9.788], [1.538, 0.919, -9.736], [4.614, 0.919, -9.736], [3.077, 3.544, -7.879], [6.152, 3.545, -7.879], [4.615, 0.899, -7.86], [1.54, 0.899, -7.86], [7.69, 4.44, -7.267], [4.614, 4.44, -7.267], [6.153, 1.779, -7.249], [3.077, 1.78, -7.248], [3.075, 1.779, -5.347], [4.614, 4.441, -5.356], [6.151, 1.78, -5.348], [7.689, 4.441, -5.355], [4.613, 0.889, -4.727], [6.151, 3.555, -4.729], [1.536, 0.889, -4.728], [3.076, 3.556, -4.729], [4.614, 0.888, -2.832], [6.152, 3.552, -2.832], [1.538, 0.888, -2.832], [3.076, 3.552, -2.832], [0.0, 0.0, -2.209], [7.69, 2.664, -2.209], [6.152, 5.327, -2.209], [4.614, 2.664, -2.209], [0.0, 0.0, -0.315], [7.69, 2.664, -0.315], [6.152, 5.327, -0.315], [4.614, 2.664, -0.315], [4.614, 0.888, 0.315], [6.152, 3.552, 0.315], [1.538, 0.888, 0.315], [3.076, 3.552, 0.315], [4.614, 0.888, 2.203], [6.152, 3.552, 2.203], [1.538, 0.888, 2.203], [3.076, 3.552, 2.203], [3.076, 1.776, 2.826], [4.614, 4.44, 2.826], [6.152, 1.776, 2.826], [7.69, 4.44, 2.826], [3.076, 1.775, 4.719], [4.614, 4.44, 4.72], [6.152, 1.775, 4.719], [7.69, 4.44, 4.719], [4.614, 0.888, 5.356], [6.152, 3.55, 5.353], [1.538, 0.888, 5.357], [3.075, 3.55, 5.354], [3.074, 3.547, 7.233], [6.152, 3.547, 7.233], [1.538, 0.887, 7.238], [4.614, 0.887, 7.237], [3.076, 5.319, 7.865], [6.152, 5.319, 7.865], [4.614, 2.668, 7.877], [7.689, 2.665, 7.884], [3.078, 5.31, 9.741], [6.15, 5.31, 9.741], [4.615, 2.682, 9.764], [7.691, 2.672, 9.779], [4.614, 0.89, 10.331], [1.538, 0.879, 10.357], [3.076, 3.548, 10.44], [6.153, 3.548, 10.441], [4.613, 0.899, 12.157], [1.538, 0.83, 12.2], [3.082, 3.582, 12.375], [6.15, 3.58, 12.375], [6.104, 0.202, 13.653], [3.124, 0.199, 13.654], [1.54, 2.445, 13.821], [4.613, 2.443, 13.827], [4.614, 4.396, 14.59], [7.69, 4.383, 14.67], [6.15, 3.526, 14.656], [3.076, 3.526, 14.658], [1.537, 0.799, 14.886], [4.612, 0.814, 14.966], [6.151, 1.776, 15.256], [3.074, 1.775, 15.257], [6.126, 5.083, 16.069], [3.097, 5.084, 16.069], [6.149, 3.164, 16.809], [3.078, 3.164, 16.809], [6.154, 1.51, 17.063], [3.072, 1.509, 17.063], [4.614, 4.128, 17.193], [7.69, 4.134, 17.173], [1.537, 0.495, 17.536], [4.613, 0.493, 17.53], [4.612, 2.454, 18.291], [1.536, 2.462, 18.289], [4.612, 4.426, 19.037], [7.688, 4.426, 19.029], [1.538, 0.776, 19.367], [4.614, 0.772, 19.368], [3.076, 3.434, 19.418], [6.154, 3.434, 19.418], [6.15, 1.76, 19.77], [3.074, 1.76, 19.77], [3.076, 5.111, 20.51], [6.15, 5.111, 20.51], [3.075, 3.137, 21.259], [6.151, 3.137, 21.259], [6.152, 1.461, 21.615], [3.077, 1.461, 21.615], [4.615, 4.124, 21.662], [7.691, 4.124, 21.661], [1.538, 0.47, 22.002], [4.614, 0.47, 22.001], [4.614, 2.436, 22.741], [1.538, 2.436, 22.741], [4.614, 4.418, 23.485], [7.689, 4.418, 23.484], [1.539, 0.767, 23.873], [4.615, 0.767, 23.873], [3.078, 3.434, 23.938], [6.154, 3.434, 23.938]]}, "structure_relaxed_in_r2scan": {"lattice_angstrom": [[6.152, 0.0, 0.0], [3.076, 5.327, 0.0], [0.001, 1.573, 38.898]], "species": ["B", "B", "Fe", "Fe", "B", "B", "B", "B", "B", "B", "B", "B", "Fe", "Fe", "Si", "Si", "Si", "Si", "C", "C", "C", "C", "Si", "Si", "Si", "Si", "C", "C", "C", "C", "Si", "Si", "Si", "Si", "C", "C", "C", "C", "Si", "Si", "Si", "Si", "C", "C", "C", "C", "Si", "Si", "Si", "Si", "C", "C", "C", "C", "Si", "Si", "Si", "Si", "C", "C", "C", "C", "Si", "Si", "Si", "Si", "C", "C", "C", "C", "Si", "Si", "Si", "Si", "C", "C", "C", "C", "Si", "Si", "Si", "Si", "C", "C", "C", "C", "Si", "Si", "Si", "Si", "Fe", "Fe", "Fe", "Fe", "B", "B", "B", "B", "B", "B", "B", "B", "Fe", "Fe", "B", "B", "B", "B", "B", "B", "B", "B", "Fe", "Fe", "B", "B", "B", "B", "B", "B", "B", "B", "Fe", "Fe", "B", "B", "B", "B", "B", "B", "B", "B", "Fe", "Fe", "B", "B", "B", "B", "B", "B"], "cartesian_positions_angstrom": [[6.151, 0.151, -14.736], [3.075, 0.151, -14.736], [6.151, 3.555, -13.991], [3.075, 3.555, -13.991], [6.151, 1.605, -13.136], [3.075, 1.605, -13.135], [6.151, 5.208, -12.77], [3.075, 5.207, -12.771], [7.689, 4.246, -12.569], [4.613, 4.246, -12.569], [1.538, 2.622, -12.579], [4.614, 2.622, -12.579], [4.614, 0.796, -11.835], [1.536, 0.796, -11.835], [4.614, 2.725, -10.473], [7.689, 2.725, -10.472], [3.076, 5.308, -10.284], [6.152, 5.308, -10.285], [3.076, 3.539, -9.775], [6.151, 3.54, -9.776], [1.538, 0.935, -9.725], [4.613, 0.935, -9.726], [3.075, 3.541, -7.879], [6.152, 3.541, -7.879], [4.614, 0.901, -7.865], [1.537, 0.901, -7.865], [7.689, 4.44, -7.257], [4.614, 4.44, -7.259], [6.151, 1.776, -7.235], [3.076, 1.776, -7.238], [3.076, 1.776, -5.349], [4.613, 4.439, -5.359], [6.152, 1.776, -5.347], [7.69, 4.439, -5.357], [4.613, 0.887, -4.719], [6.151, 3.553, -4.721], [1.539, 0.886, -4.719], [3.076, 3.552, -4.721], [4.614, 0.888, -2.832], [6.152, 3.552, -2.832], [1.538, 0.888, -2.832], [3.076, 3.552, -2.832], [0.0, 0.0, -2.209], [7.69, 2.664, -2.209], [6.152, 5.327, -2.209], [4.614, 2.664, -2.209], [0.0, 0.0, -0.315], [7.69, 2.664, -0.315], [6.152, 5.327, -0.315], [4.614, 2.664, -0.315], [4.614, 0.888, 0.315], [6.152, 3.552, 0.315], [1.538, 0.888, 0.315], [3.076, 3.552, 0.315], [4.614, 0.888, 2.203], [6.152, 3.552, 2.203], [1.538, 0.888, 2.203], [3.076, 3.552, 2.203], [3.076, 1.776, 2.826], [4.614, 4.44, 2.826], [6.152, 1.776, 2.826], [7.69, 4.44, 2.826], [3.076, 1.778, 4.72], [4.614, 4.441, 4.721], [6.152, 1.778, 4.72], [7.69, 4.441, 4.721], [4.614, 0.891, 5.353], [6.152, 3.553, 5.351], [1.538, 0.891, 5.353], [3.075, 3.553, 5.352], [3.075, 3.554, 7.238], [6.152, 3.554, 7.238], [1.538, 0.892, 7.242], [4.614, 0.893, 7.242], [3.075, 5.326, 7.859], [6.152, 5.326, 7.859], [4.614, 2.674, 7.869], [7.689, 2.67, 7.875], [3.077, 5.319, 9.747], [6.15, 5.319, 9.747], [4.614, 2.689, 9.768], [7.689, 2.678, 9.78], [4.614, 0.901, 10.326], [1.538, 0.888, 10.349], [3.074, 3.557, 10.427], [6.153, 3.557, 10.427], [4.614, 0.889, 12.159], [1.538, 0.815, 12.2], [3.07, 3.572, 12.374], [6.158, 3.572, 12.374], [6.1, 0.204, 13.637], [3.126, 0.204, 13.637], [1.538, 2.426, 13.812], [4.613, 2.431, 13.822], [4.614, 4.405, 14.529], [7.689, 4.384, 14.629], [6.151, 3.564, 14.596], [3.076, 3.564, 14.596], [1.538, 0.789, 14.875], [4.614, 0.806, 14.951], [6.155, 1.773, 15.234], [3.072, 1.773, 15.234], [6.135, 5.062, 16.087], [3.093, 5.062, 16.087], [6.15, 3.153, 16.828], [3.077, 3.153, 16.828], [6.154, 1.505, 17.017], [3.073, 1.505, 17.017], [4.613, 4.111, 17.154], [7.689, 4.117, 17.14], [1.538, 0.486, 17.489], [4.614, 0.486, 17.478], [4.614, 2.442, 18.287], [1.538, 2.445, 18.288], [4.614, 4.39, 19.037], [7.689, 4.39, 19.033], [1.538, 0.742, 19.32], [4.614, 0.74, 19.318], [3.076, 3.406, 19.407], [6.153, 3.406, 19.407], [6.151, 1.724, 19.727], [3.076, 1.724, 19.727], [3.075, 5.091, 20.49], [6.152, 5.092, 20.49], [3.076, 3.132, 21.259], [6.152, 3.132, 21.259], [6.151, 1.449, 21.579], [3.075, 1.449, 21.579], [4.613, 4.117, 21.668], [7.688, 4.117, 21.668], [1.538, 0.465, 21.956], [4.613, 0.465, 21.955], [4.614, 2.414, 22.699], [1.538, 2.414, 22.699], [4.614, 4.38, 23.498], [7.69, 4.38, 23.498], [1.538, 0.744, 23.846], [4.614, 0.744, 23.845], [3.076, 3.399, 23.951], [6.152, 3.399, 23.95]]}}], "notes_on_the_results": {"notes": ["the search could add or remove atoms at the chemical potentials given, as if from a reservoir, and the interface energy includes what that gained; had the two crystals been their only source, with pure elements left over, the same cells would give 1.83 J/m², or less if those elements reacted in turn"]}, "run_times": ["structure search with the learned potential PET-MAD, 2 runs (140 to 196 atoms): 770 to 895 s each on 16 vCPUs (AMD EPYC, Intel Xeon).", "r²SCAN relaxation in our DFT code (140 atoms): 329 s on 16 vCPUs (AMD EPYC).", "r²SCAN single point in our DFT code (140 atoms): 535 s on 16 vCPUs (AMD EPYC)."]}